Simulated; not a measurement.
{"formula": "PdCu6Au", "space_group": "P4/mmm", "property": "orbital make-up of the electronic states", "method": {"name": "r²SCAN, with Löwdin's projections of the states", "program": "our DFT code", "known_error": "In our tests on 61 crystals, our DFT code and VASP agreed within 0.05 eV on a centre and 1 point on a share nine times in ten, but another choice of orbitals often changes a share by 10 to 60% of itself, and typically moves a centre by 0.1 eV, or by 0.3 for an early metal's d and 0.7 for a metal's p."}, "notes": ["Our DFT code projects the states on free atoms' orbitals, made orthogonal by Löwdin's method, and our own script averages over energy, so counts and shares are approximate.", "A shell's centre is the mean energy of the middle 80% of its filled states, over all its element's atoms, and its marks are the means around their 10% and 90% points. Its count includes its share of the bonds, so a formally empty shell has one too.", "Energies are from the Fermi level, and states are counted down to −12 eV. A shell may have gaps between its marks, so its centre is a mean and needn't be a level. Weight in a distant band can pull a mark far out, and the centre too.", "Densities of states are of both spins, and are converged to about 5%, except beside narrow peaks and in dips. Those at the Fermi level are averaged over about 0.1 eV, so beside a steep edge they take in its tail.", "These states are calculated without spin–orbit coupling, which would split Au 5d."], "caution": "Some of these results are doubtful; see the notes after them.", "values": {"filled_shells": {"Pd 4d": {"electrons_per_atom": 9.5, "centre_eV": -3.09, "lower_mark_eV": -4.9, "upper_mark_eV": -1.1}, "Cu 3d": {"electrons_per_atom": 9.8, "centre_eV": -2.59, "lower_mark_eV": -4.3, "upper_mark_eV": -1.4}, "Au 5d": {"electrons_per_atom": 9.7, "centre_eV": -5.2, "lower_mark_eV": -6.4, "upper_mark_eV": -2.3}}, "states_at_the_fermi_level_per_eV_per_atom": 0.24, "mean_states_per_eV_per_atom_in_ranges_from_the_fermi_level": {"−1.5 to 0 eV": 0.92, "−0.3 to 0 eV": 0.31, "0 to 0.3 eV": 0.21, "0 to 1.5 eV": 0.25}, "shares_at_the_fermi_level_percent": {"Cu 3d": 29, "Pd 4d": 7, "Au 5d": 3, "the rest": 61}, "states_at_the_fermi_level_per_eV_per_atom_of_its_element": {"Pd 4d": 0.14, "Cu 3d": 0.093, "Au 5d": 0.048}}, "structure": {"cell": {"a": 3.706, "c": 7.388}, "sites": [["Pd", "1a", 0, 0, 0], ["Cu", "1c", 0.5, 0.5, 0], ["Cu", "1d", 0.5, 0.5, 0.5], ["Cu", "4i", 0, 0.5, 0.2451], ["Au", "1b", 0, 0, 0.5]], "relaxed_in": "r²SCAN", "starting_structure": "a calculated one from the Alexandria database"}, "ground_state": {"method": "r²SCAN", "program": "our DFT code", "energy_above_hull_meV_per_atom": 0, "magnetic_order": "none"}, "notes_on_the_results": {"notes": ["Within 1.5 eV of the Fermi level the density of states, per eV and atom and averaged over about 0.1 eV, is highest (3.10) at the lower end of that range. Within 1.5 eV of the Fermi level it is lowest (0.18) at +0.35 eV.", "The rest of the states lies in shells that aren't named, such as most elements' outer s, or in no orbital, as between the atoms. At the Fermi level it is so large that the named shells are a poor description. Most metals' empty p shells aren't projected on, so their neighbours' counts and shares take in part of that weight."]}, "run_times": {"this_property": ["Our DFT code, r²SCAN single point with density of states (8 atoms, 500 k-points, 2,916-point k-mesh for the density of states): 16 s on 16 vCPUs (AMD EPYC)."]}}